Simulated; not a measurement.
{"formula": "Ag2CdGeTe4", "space_group": "I-4", "property": "quasiparticle band gap", "method": {"name": "G₀W₀ from r²SCAN with the DFT code's correction for the incomplete basis, without phonons or spin–orbit coupling, but for the values that name the coupling", "program": "The DFT code, with the basis correction from", "known_error": "In our tests on 29 compounds of Ag, G₀W₀ from r²SCAN with the basis correction and the self-energy's diagonal alone missed 16 measured band gaps by 0.2 eV on average (by 7% in the median) and by 0.4 at worst, and was too wide in 4 and too narrow in 12. It lay from 0.27 eV below to 0.70 eV above the 13 measured optical gaps, which excitons can lower, and differed from them by 9% in the median. Spin–orbit coupling was included in those tests."}, "notes": ["For the gap with spin–orbit coupling, each band edge is moved as the coupling moves it in r²SCAN.", "The remaining notes are on the crystal's structure and ground state.", "The ground state's two gaps alone don't show whether spin–orbit coupling has inverted the bands."], "values": {"band_gap_eV": 0.88, "gap_type": "direct", "valence_top_at": "Γ", "conduction_bottom_at": "Γ", "least_direct_gap_eV": 0.88, "numerical_error_eV": 0.25, "quasiparticle_weight_at_valence_top": 0.72, "quasiparticle_weight_at_conduction_bottom": 0.74, "gap_between_the_same_states_in_r²SCAN_eV": 0.38, "gap_between_the_same_states_with_bare_exchange_eV": 5.5, "band_gap_with_spin_orbit_eV": 0.68, "least_direct_gap_with_spin_orbit_eV": 0.68}, "structure": {"cell": {"a": 6.387, "c": 12.422}, "sites": [["Ag", "2a", 0, 0, 0], ["Ag", "2c", 0, 0.5, 0.25], ["Cd", "2b", 0, 0, 0.5], ["Ge", "2d", 0, 0.5, 0.75], ["Te", "8g", 0.2334, 0.2579, 0.8699]], "relaxed_in": "r²SCAN+rVV10", "starting_structure": "a calculated one, made by putting other elements into a structure from the Materials Project or the Crystallography Open Database and relaxing it with the learned potential PET-OMat"}, "ground_state": {"method": "r²SCAN+rVV10", "program": "dft", "energy_above_hull_meV_per_atom": 6, "band_gap_eV": 0.36, "band_gap_with_spin_orbit_eV": 0.17, "magnetic_order": "none"}, "notes_on_the_results": {"notes": ["G₀W₀ starts from r²SCAN without rVV10, whose gap on this structure is 0.38 eV.", "On 64 k-points, with the screening and the empty bands cut off at 100 eV, G₀W₀'s gap is an unconverged 0.72 eV between the final edge states. Extrapolating the mesh, from 32 and 64 points, changes that by +0.06 eV. The DFT code's own correction for the incomplete basis, taken from two further runs on that finer mesh, one without it and one with it and with the program's own choice of bands and screening cutoff, changes it by +0.10 eV. The numerical error is about ±0.25 eV, mostly from the basis. The basis's share of that error isn't measured for this crystal, but is taken as 40% of the correction, and at least 0.25 eV.", "The compact d levels of Ag converge very slowly with the basis in GW, so where they form a band edge, the gap rests on the DFT code's correction for that basis, and may be off by a few tenths of an eV.", "With the coupling, r²SCAN's least direct gap is 0.19 eV. Its bands are taken not to be inverted, since the states on the gap's two sides don't exchange their weights on the elements.", "As is usual, this G₀W₀ takes only the self-energy's diagonal, and linearises the quasiparticle equation. The weights Z are from the runs without the basis correction.", "The DFT code gives the quasiparticle levels and their correction for the basis, and our own scripts extrapolate them in k-points and interpolate them onto a denser mesh of k-points."]}, "run_times": {"this_property": ["G₀W₀@r²SCAN quasiparticle energies with their ground state, 2 runs (8 atoms, 643 bands, 100 eV screening cutoff): 41 s (32 k-points) and 42 s (4×4×4 k-mesh) on 16 vCPUs (AMD EPYC).", "r²SCAN+rVV10 single point with band energies (8 atoms, 5×5×5 k-mesh, bands at 9 k-points): 8 s on 4 vCPUs (AMD EPYC 9R45).", "G₀W₀@r²SCAN quasiparticle energies without the basis correction, with their ground state (8 atoms, 4×4×4 k-mesh, 643 bands, 100 eV screening cutoff): 2.2 min on 4 vCPUs (Intel Xeon).", "G₀W₀@r²SCAN quasiparticle energies with the basis correction, with their ground state (8 atoms, 4×4×4 k-mesh, 394 bands, 100 eV screening cutoff): 1.9 min on 4 vCPUs (Intel Xeon).", "r²SCAN single point, 2 runs (8 atoms): 9 s (36 k-points) and 17 s (144 k-points) on 4 vCPUs (AMD EPYC).", "r²SCAN single point with band energies, 3 runs (8 atoms, 5×5×5 k-mesh): from 14 s (bands at 3 k-points) to 35 s (bands at 80 k-points) on 4 vCPUs (AMD EPYC), summing to 65 s.", "r²SCAN+SOC single point with band energies (8 atoms, 75 k-points, with a search for the band edges over many further k-points): 2.0 min on 4 vCPUs (Intel Xeon Platinum 8488C).", "r²SCAN+SOC single point with band energies (8 atoms, 75 k-points, bands at 8 k-points): 13 s on 16 vCPUs (AMD EPYC).", "r²SCAN single point with band energies (8 atoms, 75 k-points, bands at 8 k-points): 8 s on 4 vCPUs (AMD EPYC 9R45).", "Together these used 58 vCPU-minutes."]}}